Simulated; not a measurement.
{"formula": "NiPd2Cu", "space_group": "P4/mmm", "property": "plasma frequency and Fermi velocity", "method": {"name": "r²SCAN", "program": "The DFT code and BoltzTraP2 26.3.1", "known_error": "In our tests on 28 metals, its plasma frequencies missed the measured ones by 13% in the median and were mostly too high, most of all in the magnets Fe and FeSn, at 1.7 and 2.6 times the measured."}, "notes": ["BoltzTraP2 interpolated the bands from 355 irreducible k-points. The sums over the Fermi surface are at 300 K, without spin–orbit coupling. The plasma frequency is Drude's, unscreened. All electrons are taken to have one mean free path λ, which isn't calculated. Correlations that make electrons heavier are left out.", "These are the figures of the magnetic order that is given, and can change much with that order.", "The remaining notes are on the crystal's structure and ground state.", "r²SCAN can give a metal moments that are too large, or that the real one lacks, and can choose the wrong order."], "caution": "The crystal's structure or ground state is in some doubt; see the notes after the results.", "structure": {"cell": {"a": 2.75, "c": 6.934}, "sites": [["Ni", "1a", 0, 0, 0], ["Pd", "2h", 0.5, 0.5, 0.246], ["Cu", "1b", 0, 0, 0.5]], "relaxed_in": "r²SCAN", "starting_structure": "a calculated one from the Alexandria database"}, "values": {"plasma_frequency_eV": 6.01, "rms_fermi_velocity_1e5_m_per_s": 4.69, "resistivity_times_mean_free_path_1e-16_ohm_m2": 8.9, "lowest_plasma_frequency_eV": 5.89, "highest_plasma_frequency_eV": 6.06, "resistivity_times_mean_free_path_along_best_axis_1e-16_ohm_m2": 8.26, "resistivity_times_mean_free_path_along_worst_axis_1e-16_ohm_m2": 10.5, "spin_polarisation_of_current_percent": 41}, "ground_state": {"method": "r²SCAN", "program": "dft", "energy_above_hull_meV_per_atom": 31, "magnetic_order": "ferromagnetic", "kind_of_order_is_decided_in_this_method": false}, "notes_on_the_results": {"notes": ["The plasma frequency is 6.06 eV in the ab plane and 5.89 along c, with a root mean square of 6.01.", "The resistivity times λ is 8.26 × 10⁻¹⁶ Ω m² in the ab plane and 10.5 along c, with a harmonic mean of 8.90.", "The mean plasma frequency is 5.05 eV for the majority spin and 3.25 eV for the minority spin, which add in squares. In these sums the two spins have 0.15 and 0.68 states per eV and atom, with root-mean-square velocities of 9.34 and 2.80 × 10⁵ m/s. With one relaxation time, the current's spin polarisation is 41%, in favour of the majority spin.", "The remaining notes are on the crystal's structure and ground state.", "The crystal's relaxation moved far from the starting structure.", "The magnetic order is undecided, since the lowest states are too close to rank with confidence."]}, "run_times": {"this_property": ["r²SCAN single point with band energies, 3 runs (4 atoms, 4,046 k-points, spin-polarised): from 12 s (bands at 140 k-points) to 16 s (bands at 355 k-points) on 16 vCPUs (AMD EPYC), summing to 42 s.", "BoltzTraP2, band interpolation and Boltzmann transport, 2 runs (4 atoms, 14 bands): 28 s (140 irreducible k-points) and 32 s (355 irreducible k-points) on 4 vCPUs (AMD EPYC).", "Together these used 15 vCPU-minutes."]}}